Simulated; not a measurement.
{"formula": "YZnAl2", "space_group": "Cmcm", "property": "optical response and colour of a metal", "method": {"name": "r²SCAN", "program": "dft", "known_error": "In our tests on 21 metals, its reflectance near 633 nm missed the measured one by 4 percentage points in the median, but by 19 to 28 in copper, TiN and AuAl₂, and in an earlier test by 38 in VN."}, "notes": ["The spectrum is that of independent particles, without local fields or spin–orbit coupling. The free electrons' damping isn't calculated, but taken as 0.1 eV. The transitions between bands are smeared by 0.1 eV, and their lifetimes, which would smooth peaks and dips, are left out.", "A reflectance is a flat surface's at normal incidence, and the colour is that of its mirror reflection in daylight. They and ε are means over polarisations. The film is free-standing and has that mean ε, and the sunlight is AM1.5G. The sphere is far smaller than the wavelength, and a value for a range is a mean over photon energy.", "The lowest plasmon is taken as the first energy at which ε₁ rises through zero with an ε₂ under 2, or under 5 if that zero is sharp. The strongest peak of energy loss can lie far higher. Over 8 eV ε₁ often grazes zero, so the plasmon can be many eV wide, and another zero could have counted. Its energy hasn't been tested against measurement."], "structure": {"cell": {"a": 4.268, "b": 16.124, "c": 8.984}, "sites": [["Y", "4a", 0, 0, 0], ["Y", "4c", 0, 0.1928, 0.25], ["Zn", "8f", 0, 0.3556, 0.5259], ["Al", "4c", 0, 0.3926, 0.25], ["Al", "4c", 0, 0.5511, 0.25], ["Al", "8f", 0, 0.1937, 0.6]], "relaxed_in": "r²SCAN", "starting_structure": "a calculated one from the Alexandria database"}, "values": {"unscreened_plasma_energy_of_free_electrons_eV": 3.1, "least_unscreened_plasma_energy_over_polarisations_eV": 2.56, "polarisation_of_plasmon_and_onset": "along a", "lowest_plasmon_eV": 14.08, "interband_onset_eV": null, "reflectance_percent": {"450 nm": 60, "550 nm": 58, "633 nm": 58, "650 nm": 58}, "permittivity_at_633_nm": {"ε1": 1.8, "ε2": 28}, "interband_ε2": {"0.5 eV": 59, "0.75 eV": 39, "1 eV": 31, "1.25 eV": 31, "1.5 eV": 31, "2 eV": 27, "3 eV": 21, "5 eV": 6.7}, "colour_CIELAB": {"L*": 81, "a*": 0, "b*": -1, "C*": 1}, "sunlight_absorbed_by_an_opaque_piece_percent": 41, "daylight_through_a_10_nm_film_percent": 16, "width_of_hyperbolic_range_eV": 0.0, "absorption_of_a_small_sphere_in_water_um2_per_um3": {"400 to 700 nm": 11, "700 to 1350 nm": 4.0}, "mean_interband_ε2_from_800_to_2500_nm": 36}, "ground_state": {"method": "r²SCAN", "program": "dft", "energy_above_hull_meV_per_atom": 43, "magnetic_order": "none"}, "notes_on_the_results": {"notes": ["The free electrons' plasma energy is 3.10 eV (3.4 along a, 2.6 along b and 3.3 along c). The plasmon is given for light polarised along a, where the crystal conducts best. That polarisation's ε₁ first rises through zero at 0.92 eV, but with an ε₂ of 31 that is too damped to count as a plasmon. The lowest zero that is sharp, or has little loss, is the plasmon at 14.08 eV.", "For light polarised along a, the ε₂ of the transitions between bands is already over 1 at 0.3 eV, the lowest energy that is looked at, so no onset is given. A clear window, in which it stays under 1 just above the plasmon, is looked for only where the plasmon lies under 5 eV.", "At 633 nm, by axis, ε is 6.7 + 22i along a, −6.4 + 31i along b and 5.2 + 30i along c. Depending on the polarisation, it reflects 51% along a, 64% along b and 58% along c, a contrast of 13 points.", "The absorption of a small sphere of it in water has no strong, clear peak between 0.5 and 5 eV, but rises to 68 μm² per μm³ by 5 eV. The sphere's plasmon needs ε₁ near −3.5 and a small ε₂.", "From 1.73 eV to 2.62 eV, ε₁ is negative for one polarisation and positive for another, and that is the widest of several such stretches. But to count as hyperbolic it has to be larger in size than ε₂ in both, and no such range is 0.05 eV wide. Within that stretch it comes nearest at 2.31 eV, where ε is 6.4 + 27i along a, −5.6 + 24i along b and 1.7 + 27i along c."]}, "run_times": {"this_property": ["r²SCAN single point with independent-particle optics (16 atoms, 240 k-points, 120-point k-mesh for the optics, 170 bands, k·p interpolation between the k-points): 49 s on 16 vCPUs (AMD EPYC)."]}}